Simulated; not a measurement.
{"formula": "RbEu2Br5", "space_group": "I4/mcm", "property": "magnetic ordering temperature, exchange couplings and magnons", "method": {"name": "r²SCAN+U (U = 5.4 eV on Eu) linear response, with a classical Monte Carlo", "program": "The DFT code and UppASD 6.0.2", "known_error": "It gave 0.5 to 2.9 times the measured one, and came within a quarter for none."}, "notes": ["These values belong to the calculated collinear order, which may well not be the real one, and another order would have others.", "The spins are turned slightly, with all the electrons free to relax, and the energy is mapped on E = −Σ J e·e over pairs of unit vectors, so a positive J favours parallel spins.", "The model leaves out anisotropy, which can hold a collinear order against a small gain.", "The Curie–Weiss temperature is much rougher than an ordering temperature, and can have the wrong sign where couplings compete.", "A coupling's neighbours are the number of such pairs that an atom of its first site has, on average.", "With the same couplings, quantum spins S would have mean-field and Curie–Weiss temperatures (S + 1)/S times as large as these classical ones.", "The model leaves out the spins' dipolar energy, which matters where they order at a few kelvin.", "With a U the couplings and magnons may still be too strong. Classical spins order too low, which can hide that in the temperature.", "The remaining notes are on the crystal's structure and ground state.", "r²SCAN can make the volume of a compound of divalent Eu 5% too small.", "r²SCAN puts europium's filled 4f states too high, so the real gap may be much wider than r²SCAN's.", "r²SCAN+rVV10 can choose the wrong magnetic order, or give one to a crystal that really has none."], "caution": "Some of these results are doubtful; see the notes after them.", "structure": {"cell": {"a": 8.39, "c": 14.215}, "sites": [["Rb", "4a", 0, 0, 0.25], ["Eu", "8h", 0.1556, 0.6556, 0], ["Br", "4c", 0, 0, 0], ["Br", "16l", 0.1486, 0.6486, 0.3655]], "relaxed_in": "r²SCAN+rVV10", "starting_structure": "a calculated one from the Open Quantum Materials Database"}, "values": {"curie_temperature_K": null, "mean_field_temperature_K": null, "curie_weiss_temperature_K": 7.4, "model_keeps_the_order": false, "magnon_bandwidth_meV": null, "mean_spins_with_what_they_induce_μB": {"Eu": 7.0}, "chief_couplings": [{"pair": "Eu–Eu", "distance_Å": 3.69, "neighbours": 1, "J_meV": 2.05}, {"pair": "Eu–Eu", "distance_Å": 4.48, "neighbours": 4, "J_meV": 0.05}, {"pair": "Eu–Eu", "distance_Å": 6.34, "neighbours": 2, "J_meV": -0.17}]}, "ground_state": {"method": "r²SCAN+rVV10", "program": "dft", "energy_above_hull_meV_per_atom": 18, "magnetic_order": "ferromagnetic", "kind_of_order_is_decided_in_this_method": false}, "notes_on_the_results": {"notes": ["Europium's couplings are weak, so they can be sensitive to the PAW data, to the U, and to the orbitals on which that acts, which here are orthogonalised pseudo-atomic ones.", "In this calculation it is an insulator.", "All of one atom's couplings add up to: Eu +1.91 meV. The model fades them out between 7 and 14 Å, and each sum is of the faded ones, though the chief couplings are given whole.", "Cooled in UppASD, the model ends in a spiral or canted state, 0.22 meV per spin below this order. That gain is 18.6% of the cooled state's energy. In that state the Eu–Eu pairs at 4.48 Å that are parallel in this order have a mean cosine of 0.00, and the Eu–Eu pairs at 6.34 Å that are parallel in this order have a mean cosine of −1.00.", "In a classical Monte Carlo (UppASD) the cooled state orders at 1.1 K, against 9.1 K in mean field. Since that state isn't the collinear order that was calculated, neither of its temperatures is given as a value. Couplings from small turns may not hold so far from the calculated order, so they suggest only that turning some spins would lower it. In one direction its order has next to no stiffness, since its layers or chains are hardly coupled or since couplings cancel, and a lone layer or chain of such spins never quite orders. So the Monte Carlo's figure is only an estimate: the temperature at which the order spreads across the finite sample that was simulated, or across one of its layers. Whether and where the real crystal orders would depend on its anisotropy and on quantum fluctuations, which are left out.", "The response is on a k-mesh of 75 points, with a smearing of 0.05 eV.", "The remaining notes are on the crystal's structure and ground state.", "The crystal lies 18 meV per atom above another structure of this formula, one built by analogy with a form of RbSr₂Br₅, in space group P2_1/c.", "The magnetic order is undecided, since the lowest states are too close to rank with confidence."]}, "run_times": {"this_property": ["r²SCAN+U single point (16 atoms, 32 k-points, spin-polarised, light settings): 21 s on 4 vCPUs (Intel Xeon).", "r²SCAN+U single point with exchange couplings (16 atoms, 75 k-points, spin-polarised): 8.4 min on 8 vCPUs (Intel Xeon).", "UppASD, classical Heisenberg Monte Carlo temperature scan with the model's ground state (4 spins and 160 couplings per cell, supercells of some thousands of spins): 2.0 min on 2 vCPUs (Intel Xeon).", "Together these used 73 vCPU-minutes."]}}